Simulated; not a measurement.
{"formula": "RbBe2(BO3)F2", "space_group": "R32", "property": "Seebeck coefficient against doping and temperature", "of": {"carriers": "electrons"}, "method": {"name": "Boltzmann equation at a constant relaxation time, on HSE06's bands with spin–orbit coupling, as our own script fitted them to its levels and r²SCAN's", "program": "The DFT code and BoltzTraP2 26.3.1", "known_error": "In our only tests with gaps over 1 eV in r²SCAN, on three oxides and TiCoSb, whose gaps reach 2.2 eV, it fell short of all 14 measured coefficients, typically by a third."}, "notes": ["BoltzTraP2 interpolated the bands from 93 k-points that symmetry leaves distinct, and misses further points near the edges by about 1 meV.", "Each mass is that of one parabolic band with as many electrons and the same conductivity or Seebeck coefficient.", "The values without an axis are for grains of all orientations side by side.", "While one sign of carrier conducts, the coefficient depends on how the relaxation time changes with energy, and not on its length. The second set of values has scattering in proportion to the density of states, which in doped crystals missed measurements by more, nearly always falling short, and sometimes had the wrong sign.", "The highest power factor is sought among the dopings of 10¹⁷ to 10²¹ per cm³ that give the coefficient the carriers' own sign, and leave the Fermi level within 0.5 eV of the gap.", "Doping only moves the Fermi level in the static crystal's bands, which is crude at 10²¹ per cm³. Phonon drag and polarons are left out, and whether the crystal can be so doped or so heated isn't calculated.", "The remaining notes are on the crystal's structure and ground state.", "The gap in r²SCAN is typically 20 to 30% too narrow, by our tests."], "caution": "Some of these results are doubtful; see the notes after them.", "structure": {"cell": {"a": 4.442, "c": 19.744}, "sites": [["Rb", "3a", 0, 0, 0], ["Be", "6c", 0, 0, 0.1952], ["B", "3b", 0, 0, 0.5], ["O", "9e", 0.3087, 0, 0.5], ["F", "6c", 0, 0, 0.2725]], "relaxed_in": "r²SCAN", "starting_structure": "a measured one from the Crystallography Open Database"}, "values": {"net_doping_per_cm3": [1e+18, 1e+19, 1e+20, 1e+21], "seebeck_coefficient_microvolt_per_K": {"300 K": [-416, -224, -74, null], "600 K": [-506, -310, -133, null], "900 K": [-559, -362, -176, null]}, "seebeck_coefficient_with_scattering_by_density_of_states_microvolt_per_K": {"300 K": [-368, -182, -50, null], "600 K": [-459, -265, -97, null], "900 K": [-511, -315, -135, null]}, "seebeck_coefficient_by_axis_microvolt_per_K": {"a": {"300 K": [-416, -224, -74, null], "600 K": [-506, -310, -133, null], "900 K": [-559, -362, -176, null]}, "c": {"300 K": [-416, -225, -75, null], "600 K": [-506, -310, -133, null], "900 K": [-560, -362, -176, null]}}, "conductivity_over_relaxation_time_1e18_per_ohm_m_s": {"300 K": [0.051, 0.51, 5.0, null], "600 K": [0.05, 0.5, 4.9, null], "900 K": [0.049, 0.49, 4.9, null]}, "conductivity_over_relaxation_time_by_axis_1e18_per_ohm_m_s": {"a": {"300 K": [0.047, 0.47, 4.6, null], "600 K": [0.046, 0.46, 4.5, null], "900 K": [0.045, 0.45, 4.5, null]}, "c": {"300 K": [0.059, 0.59, 5.8, null], "600 K": [0.058, 0.58, 5.7, null], "900 K": [0.057, 0.57, 5.7, null]}}, "fermi_level_above_the_conduction_band_bottom_eV": {"300 K": [-0.06, 0.01, 0.14, null], "600 K": [-0.17, -0.05, 0.12, null], "900 K": [-0.31, -0.13, 0.09, null]}, "conductivity_mass_in_electron_masses": {"300 K": [0.55, 0.55, 0.56, null], "600 K": [0.56, 0.56, 0.57, null], "900 K": [0.57, 0.57, 0.58, null]}, "seebeck_mass_in_electron_masses": {"300 K": [0.55, 0.55, 0.55, null], "600 K": [0.55, 0.55, 0.56, null], "900 K": [0.55, 0.56, 0.56, null]}, "highest_power_factor_over_relaxation_time_1e10_W_per_m_K2_s": {"300 K": 3.1, "600 K": 8.7, "900 K": 16}, "doping_at_that_power_factor_per_cm3": {"300 K": 4e+19, "600 K": 1e+20, "900 K": 2e+20}, "seebeck_coefficient_at_that_power_factor_microvolt_per_K": {"300 K": -130, "600 K": -130, "900 K": -136}, "gap_of_these_bands_eV": 7.93}, "ground_state": {"method": "r²SCAN", "program": "dft", "energy_above_hull_meV_per_atom": 0, "magnetic_order": "none"}, "notes_on_the_results": {"notes": ["The bands are r²SCAN's, corrected by a fit to HSE06's own levels at 56 k-points. Near the edges the fit misses a point that is left out of it by about 1 meV, on average.", "The bands have a gap of 7.93 eV, against a gap of 6.75 eV in r²SCAN with spin–orbit coupling.", "Within 0.3 eV of their bottom, the conduction bands have minima at Γ (one valley).", "A null Seebeck coefficient at one doping is where the Fermi level would lie over 0.5 eV beyond the gap, which wasn't calculated."]}, "run_times": {"this_property": ["r²SCAN+SOC single point with band energies, 2 runs (9 atoms, 108 k-points): 7 s (bands at 55 k-points) and 9 s (bands at 48 k-points) on 16 vCPUs (AMD EPYC).", "r²SCAN+SOC single point with band energies, 2 runs (9 atoms, 108 k-points): 10 s (bands at 8 k-points) and 13 s (bands at 18 k-points) on 4 vCPUs (AMD EPYC).", "Gaussian-process model of a hybrid's correction to the bands, 3 runs: 2 s each on 4 vCPUs (Intel Xeon), summing to 6 s.", "HSE06+SOC single point with band energies, 2 runs (9 atoms, 49 k-points, light settings): 53 s (bands at 20 k-points) and 60 s (bands at 28 k-points) on 16 vCPUs (AMD EPYC).", "BoltzTraP2, band interpolation and Boltzmann transport (9 atoms, 10 bands, 93 irreducible k-points): 8 s on 4 vCPUs (Intel Xeon).", "BoltzTraP2, band interpolation and search for valleys (9 atoms, 10 bands, 93 irreducible k-points): 5 s on 4 vCPUs (Intel Xeon).", "Together these used 37 vCPU-minutes."]}}